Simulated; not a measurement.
{"formula": "Ca4GeN4", "space_group": "P2_1/c", "property": "point defect", "of": {"defect": "O on N's site", "site": ["N", "4e", 0.0884, 0.7466, 0.5144]}, "method": {"name": "HSE06 supercell at one k-point, with the atoms held where r²SCAN left them after a search in PBEsol, and corrected for its size", "program": "VASP 6.6.1, with our DFT code for the band gap and the permittivities, and pydefect 0.10.1 for the correction"}, "notes": ["Only the nearest neighbours are listed, so longer bonds may be left out.", "The remaining notes are on the crystal's structure and ground state.", "The gap in r²SCAN is typically 20 to 30% too narrow, by our tests."], "caution": "Some of these results are doubtful; see the notes after them.", "values": {"host_band_gap_eV": 2.46, "stable_charges": [1, 0], "transition_levels": [{"charges": "+1/0", "above_valence_band_eV": 2.43, "below_conduction_band_eV": 0.02, "kind": "shallow donor"}]}, "structure": {"cell": {"a": 9.232, "b": 6.027, "c": 11.107, "beta": 116.35}, "sites": [["Ca", "4e", 0.0476, 0.0766, 0.3793], ["Ca", "4e", 0.155, 0.0837, 0.1547], ["Ca", "4e", 0.3533, 0.656, 0.2303], ["Ca", "4e", 0.4222, 0.2443, 0.4557], ["Ge", "4e", 0.2304, 0.6405, 0.4473], ["N", "4e", 0.0884, 0.7466, 0.5144], ["N", "4e", 0.1643, 0.0846, 0.8135], ["N", "4e", 0.3024, 0.612, 0.8839], ["N", "4e", 0.4036, 0.5188, 0.6096]], "relaxed_in": "r²SCAN", "starting_structure": "a measured one from the Crystallography Open Database"}, "ground_state": {"method": "r²SCAN", "program": "our DFT code", "energy_above_hull_meV_per_atom": 0, "magnetic_order": "none"}, "notes_on_the_results": {"notes": ["Charges from +1 to −1 were calculated, in a supercell of 72 atoms whose images lie 11.0 Å apart. There, at one mean-value k-point, away from Γ, VASP relaxed 13 defect structures with PBEsol, and then, with r²SCAN, the best at each charge that the defect held. A relaxation stops, often at its first step in the second functional, once it is predicted to gain under 4 meV more in the first or 8 meV in the second, and that gain is counted. One that runs out of steps may have up to 50 meV left. The size correction (after Kumagai and Oba) uses a static permittivity of 13.9 to 17.0 by axis. Of three sites it is on the one that is lowest at a charge of +1, by 0.05 and 0.10 eV in PBEsol. Its other charges were started only there, and on another site its levels may differ. Of the four sites that N has, only three were calculated.", "VASP then ran HSE06 on three of the defect's structures and on the perfect cell, with the atoms held. Those are the states that were stable in r²SCAN or might become so, and the hybrid hasn't tested any other charge. The valence-band top is the perfect cell's highest level, moved by r²SCAN's step from its k-point to the true top, and the gap of 2.5 eV is HSE06's by our DFT code.", "As the Fermi level rises through the gap, the defect's charge goes from +1 to 0. (+1/0) is shallow: no deeper state of its electron was found, and a hydrogen-like model with a calculated band mass of 0.39 free-electron masses binds it by roughly 0.024 eV. No negative state was found to be stable in the gap (though the crossing (+1/−1) lies only 0.24 eV inside the conduction band).", "Counting from the valence-band top, the study from r²SCAN's energies, in the same gap, has (+1/0) shallow, about 0.024 eV from the conduction-band bottom by a hydrogen-like model.", "At a charge of +1, it has 1 Ge at 1.94 Å and 5 Ca at 2.38 to 2.69 Å, where N had 1 Ge at 1.88 Å and 5 Ca at 2.33 to 2.62 Å.", "In HSE06 some of the charge is in a band at a charge of 0, so that state is left out.", "At a charge of −1 the extra electrons spread widely from each of the search's usual starting structures that settled in PBEsol, whose conduction band lies too low. So four distorted starting structures were relaxed again at a k-point where that band lies 0.43 eV higher. The lowest structure that kept those electrons localised was relaxed in r²SCAN at the usual k-point, and kept them there too.", "These further numbers aren't settled. A state at a charge of 0 isn't counted, since some of the charge is in a band. If it is counted, then by HSE06's own states, at +1, 0 and −1, (+1/0) lies 0.09 eV inside the conduction band. The energy of so spread an electron depends on the cell. At its one k-point, the perfect crystal's lowest empty level lies 0.45 eV above the conduction-band bottom, and the electron gains up to 0.12 eV by exchange with itself.", "A shallow level's depth isn't the hybrid's own, since the model takes its mass and permittivity from the study in r²SCAN. HSE06 often makes so wide a gap too narrow, by a few tenths of an eV or, in the widest, by over 2 eV, so levels may lie further from one edge or both than is given, and one just inside the true gap may be missed."], "on_the_method": {"known_error": "Twenty donors' levels were 0.13 eV from measured ones on average, but the eight deeper than 0.1 eV were 0.3 off and the worst 1.2."}}, "run_times": {"this_property": ["Our DFT code, r²SCAN single point (36 atoms, 16 k-points): 25 s on 4 vCPUs (Intel Xeon 6975P-C).", "Our DFT code, HSE06 single point (36 atoms, 16 k-points): 2.5 min on 32 vCPUs (Intel Xeon).", "Our DFT code, r²SCAN single point with band energies (36 atoms, 50 k-points, bands at 4 k-points): 47 s on 4 vCPUs (Intel Xeon 6975P-C).", "Our DFT code, r²SCAN DFPT Γ-point phonons, permittivity and Born charges with their ground state (36 atoms, 36 k-points, further k-points of its own for the field's response): 10 s on one H100 GPU.", "pydefect, finite-size charge corrections, 15 runs: 2 to 3 s each on 4 vCPUs, summing to 32 s.", "Its runs, timed or not, include those on the perfect crystal, and the semilocal search for the defect's structures."]}}